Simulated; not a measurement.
{"formula": "CuAsS", "space_group": "R-3m", "property": "electric field gradients and quadrupole couplings", "method": {"name": "r²SCAN+rVV10", "program": "dft", "known_error": "In our tests on 74 crystals, 83 quadrupole couplings of various elements lay typically 10% from the measured ones, and within 25% four times in five, though small ones can be far off."}, "notes": ["The gradients are for atoms at rest. Vzz is the tensor's principal value of largest size. A coupling is the size of eQVzz/h, for the isotope's tabulated quadrupole moment Q (Stone, IAEA, INDC(NDS)-0833, 2021)."], "caution": "Some of these results are doubtful; see the notes after them.", "values": {"sites": {"Cu": {"Vzz_1e21_V_per_m2": 1.79, "asymmetry": 0.03, "Vzz_axis": "along c (towards a neighbouring S)", "isotope": "63Cu", "quadrupole_coupling_size_MHz": 9.55, "highest_NQR_line_MHz": 4.77}, "As": {"Vzz_1e21_V_per_m2": -3.87, "asymmetry": 0.02, "isotope": "75As", "quadrupole_coupling_size_MHz": 29.1, "highest_NQR_line_MHz": 14.5}, "S": {"Vzz_1e21_V_per_m2": 0.69, "asymmetry": 0.03, "isotope": "33S", "quadrupole_coupling_size_MHz": 1.16, "highest_NQR_line_MHz": 0.578}}}, "structure": {"cell": {"a": 3.668, "c": 28.765}, "sites": [["Cu", "6c", 0, 0, 0.1959], ["As", "6c", 0, 0, 0.3563], ["S", "6c", 0, 0, 0.1127]], "relaxed_in": "r²SCAN+rVV10", "starting_structure": "a calculated one from the Alexandria database"}, "ground_state": {"method": "r²SCAN+rVV10", "program": "dft", "energy_above_hull_meV_per_atom": 93, "magnetic_order": "none"}, "notes_on_the_results": {"notes": ["At Cu, a coarser mesh of k-points changes the gradient by 6%.", "By Löwdin's projections, Cu's d orbitals hold 9.62 electrons, and dxy + dx²−y² − (dxz + dyz)/2 − dz² is −0.02, with z along the axis of Vzz. These counts move charge from anions to cations, so they compare only between sites with like neighbours, and to about 0.03 electron. A positive imbalance makes Vzz more positive, but uneven p orbitals, which aren't counted, often outweigh it.", "At As and S, a coarser mesh of k-points may change the gradient by up to a quarter, or by 0.04 × 10²¹ V/m² where it is small.", "The remaining notes are on the crystal's structure and ground state.", "The crystal's relaxation began in space group C2/m with 6 atoms in the primitive cell, and ended within 0.03 Å of the higher symmetry of space group R-3m.", "The crystal lies 93 meV per atom above another structure of this formula, a measured one (COD 2217766) in space group Pnma."]}, "run_times": {"this_property": ["r²SCAN+rVV10 single point with electric field gradients, 2 runs (6 atoms): 14 s (1,734 k-points) and 23 s (3,703 k-points) on 16 vCPUs (AMD EPYC).", "r²SCAN+rVV10 single point (6 atoms, 768 k-points): 12 s on 16 vCPUs (AMD EPYC).", "Together these used 13 vCPU-minutes."]}}